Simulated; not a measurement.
{"formula": "HfZrRh", "space_group": "P4/mmm", "property": "relaxed structure and formation energy", "method": {"name": "r²SCAN", "program": "dft", "known_error": "On alloys and other crystals with few anions or none in our tests, it missed measured formation enthalpies by 0.05 eV per atom and volumes by 1.5% on average. Its competing phases and elements may have used any of our builds. Put on one zero, their energies agreed within 0.13 meV per atom in nine of ten, but about one magnetic run in fifty ended in another state."}, "notes": ["A learned potential took the relaxation's first steps, and DFT finished it. No distortion of lower symmetry was looked for, except any that an order of spins or orbitals brings, so the crystal may be unstable against one.", "The values with spin–orbit coupling rest on a further run, with no atom moved. All the others leave it out.", "The hull is built from a list of measured and predicted phases of these elements, in the same method. Most of those were relaxed by a learned potential and then loosely by DFT, which in a few left the potential's cell as it was.", "In our tests the cohesive energies of 22 transition metals missed by 0.4 eV per atom on average, and a compound carries its elements' errors in proportion.", "The states at the Fermi level are averaged over about 0.1 eV.", "A label such as Rh1 counts that element's sites, in the structure's order.", "The formation energy is relative to hcp Hf, ω-Zr (lower in r²SCAN than its usual form) and fcc Rh."], "structure": {"cell": {"a": 3.275, "c": 10.584}, "sites": [["Hf", "2g", 0, 0, 0.3469], ["Zr", "2h", 0.5, 0.5, 0.1565], ["Rh", "1a", 0, 0, 0], ["Rh", "1d", 0.5, 0.5, 0.5]], "relaxed_in": "r²SCAN", "before_relaxation": {"source": "a calculated one from the Open Quantum Materials Database", "space_group": "P4/mmm", "cell": {"a": 3.288, "c": 10.574}, "sites": [["Hf", "2g", 0, 0, 0.3464], ["Zr", "2h", 0.5, 0.5, 0.1572], ["Rh", "1a", 0, 0, 0], ["Rh", "1d", 0.5, 0.5, 0.5]]}}, "values": {"formation_energy_eV_per_atom": -0.618, "energy_above_hull_meV_per_atom": 15, "cohesive_energy_eV_per_atom": 6.45, "band_gap_eV": 0.0, "states_at_fermi_level_per_eV_per_atom": 0.69, "unenhanced_sommerfeld_coefficient_mJ_per_K2_per_mol_of_atoms": 1.63, "density_g_per_cm3": 10.9, "volume_Å3_per_atom": 18.91, "magnetic_order": "none", "formation_energy_with_spin_orbit_eV_per_atom": -0.622, "band_gap_with_spin_orbit_eV": 0.0, "states_at_fermi_level_with_spin_orbit_per_eV_per_atom": 0.7, "dimensions_of_bonding": 3, "is_polar": false, "nearest_neighbours_Å": {"Hf–Rh": 2.83, "Zr–Rh": 2.85}, "neighbours": {"Hf": "4 Rh at 2.83 Å, 4 Zr at 3.07 Å and 5 Hf (1 at 3.24 and 4 at 3.27 Å)", "Zr": "4 Rh at 2.85 Å, 4 Hf at 3.07 Å and 5 Zr (4 at 3.27 and 1 at 3.31 Å)", "Rh1": "8 Zr at 2.85 Å and 4 Rh at 3.27 Å", "Rh2": "8 Hf at 2.83 Å and 4 Rh at 3.27 Å"}, "lowest_mixture_of_other_formulas": [{"formula": "HfZrRh2", "space_group": "Cmcm", "share_of_atoms": 0.444, "formation_energy_eV_per_atom": -0.929, "structure_is_from": "OQMD"}, {"formula": "HfZr2", "space_group": "P6/mmm", "share_of_atoms": 0.333, "formation_energy_eV_per_atom": -0.03, "structure_is_from": "OQMD"}, {"formula": "HfRh", "space_group": "Cmcm", "share_of_atoms": 0.222, "formation_energy_eV_per_atom": -0.946, "structure_is_by_analogy": true}], "energy_above_that_mixture_meV_per_atom": 15}, "notes_on_the_results": {"notes": ["Another structure of this formula, one built by analogy with a form of HfZrIr, in space group Pnma, lies 10 meV per atom below the crystal. That structure has a formation energy of −0.628 eV per atom and 20.0 Å³ per atom, and is listed with 12 atoms in its primitive cell. On its own mesh of k-points, that structure's gap is zero in r²SCAN.", "No lower state came from starting with parallel or opposed spins. The first, coarse run had moments, which died in the relaxation."]}, "run_times": {"relaxation_and_ground_state": ["The learned potential PET-MAD, first guess at the structure, which DFT may not use (6 atoms): 11 s on 4 vCPUs (AMD EPYC).", "r²SCAN single point, 10 runs: from 9 s (6 atoms, 288 k-points, light settings) to 63 s (12 atoms, 144 k-points, spin-polarised, light settings) on 4 vCPUs (Intel Xeon), summing to 4.4 min.", "r²SCAN relaxation, 3 runs (6 atoms): from 11 s to 27 s (both of those: 324 k-points, spin-polarised, 5 steps) on 16 vCPUs (Intel Xeon), summing to 60 s.", "r²SCAN single point with band energies (6 atoms, 392 k-points, bands at 196 k-points): 24 s on 4 vCPUs (Intel Xeon).", "r²SCAN single point with density of states (6 atoms, 243 k-points, 1,944-point k-mesh for the density of states): 24 s on 4 vCPUs (Intel Xeon).", "r²SCAN+SOC single point with density of states (6 atoms, 243 k-points, 1,944-point k-mesh for the density of states): 10 s on 16 vCPUs (AMD EPYC).", "Together these used 40 vCPU-minutes."]}}